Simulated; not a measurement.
{"formula": "C7H5NO5Sr", "space_group": "P-1", "property": "Seebeck coefficient against doping and temperature", "of": {"carriers": "electrons"}, "method": {"name": "Boltzmann equation at a constant relaxation time, on r²SCAN's bands with spin–orbit coupling and without rVV10", "program": "The DFT code and BoltzTraP2 26.3.1", "known_error": "In our only tests with gaps over 1 eV in r²SCAN, on three oxides and TiCoSb, whose gaps reach 2.2 eV, it fell short of all 14 measured coefficients, typically by a third. Our checks add no k-points between the lines that a note describes, so a value can occasionally be off by several times what they show, above all where many bands cross near an edge, as in a supercell."}, "notes": ["Each mass is that of one parabolic band with as many electrons and the same conductivity or Seebeck coefficient.", "The values without an axis are for grains of all orientations side by side. In so low a symmetry the axes are the conductivity's principal ones, which are found anew at each doping and temperature.", "While one sign of carrier conducts, the coefficient depends on how the relaxation time changes with energy, and not on its length. The second set of values has scattering in proportion to the density of states, which in doped crystals missed measurements by more, nearly always falling short, and sometimes had the wrong sign.", "Doping only moves the Fermi level in the static crystal's bands, which is crude at 10²¹ per cm³. Phonon drag and polarons are left out, and whether the crystal can be so doped or so heated isn't calculated.", "The remaining notes are on the crystal's structure and ground state.", "The gap in r²SCAN+rVV10 is typically 20 to 30% too narrow, by our tests."], "caution": "Some of these results are doubtful; see the notes after them.", "values": {"net_doping_per_cm3": [1e+18, 1e+19, 1e+20, 1e+21], "seebeck_coefficient_microvolt_per_K": {"300 K": [-729, -530, -331, -130], "600 K": [-769, -571, -372, -171], "900 K": [-793, -595, -396, -195]}, "seebeck_coefficient_with_scattering_by_density_of_states_microvolt_per_K": {"300 K": [-726, -528, -331, -141], "600 K": [-792, -594, -395, -199], "900 K": [-816, -618, -419, -219]}, "seebeck_coefficient_by_axis_microvolt_per_K": {"best conducting": {"300 K": [-730, -532, -333, -132], "600 K": [-768, -569, -370, -168], "900 K": [-788, -590, -391, -190]}, "second": {"300 K": [-736, -537, -338, -128], "600 K": [-779, -580, -382, -181], "900 K": [-809, -610, -412, -212]}, "third": {"300 K": [-701, -502, -304, -115], "600 K": [-757, -559, -360, -162], "900 K": [-782, -584, -385, -184]}}, "conductivity_over_relaxation_time_1e18_per_ohm_m_s": {"300 K": [0.0025, 0.025, 0.25, 2.2], "600 K": [0.0018, 0.018, 0.17, 1.6], "900 K": [0.0014, 0.014, 0.14, 1.3]}, "conductivity_over_relaxation_time_by_axis_1e18_per_ohm_m_s": {"best conducting": {"300 K": [0.005, 0.05, 0.49, 4.4], "600 K": [0.0035, 0.035, 0.35, 3.2], "900 K": [0.0028, 0.028, 0.28, 2.6]}, "second": {"300 K": [0.0017, 0.017, 0.17, 1.5], "600 K": [0.0013, 0.013, 0.13, 1.1], "900 K": [0.0011, 0.011, 0.11, 1.0]}, "third": {"300 K": [0.00078, 0.0078, 0.075, 0.56], "600 K": [0.00047, 0.0047, 0.047, 0.4], "900 K": [0.00037, 0.0037, 0.036, 0.33]}}, "fermi_level_above_the_conduction_band_bottom_eV": {"300 K": [-0.17, -0.11, -0.05, 0.02], "600 K": [-0.38, -0.27, -0.15, -0.01], "900 K": [-0.61, -0.43, -0.25, -0.05]}, "conductivity_mass_in_electron_masses": {"300 K": [11, 11, 11, 13], "600 K": [16, 16, 16, 18], "900 K": [20, 20, 20, 21]}, "seebeck_mass_in_electron_masses": {"300 K": [6.2, 6.2, 6.1, 5.0], "600 K": [4.2, 4.2, 4.2, 3.7], "900 K": [3.4, 3.4, 3.4, 3.1]}, "highest_power_factor_over_relaxation_time_1e10_W_per_m_K2_s": {"300 K": 4.3, "600 K": 4.7, "900 K": 5.0}, "doping_at_that_power_factor_per_cm3": {"300 K": 5e+20, "600 K": 8e+20, "900 K": 1e+21}, "seebeck_coefficient_at_that_power_factor_microvolt_per_K": {"300 K": -188, "600 K": -195, "900 K": -195}, "gap_of_these_bands_eV": 3.38}, "structure": {"cell": {"a": 6.377, "b": 6.771, "c": 9.953, "alpha": 94.79, "beta": 92.14, "gamma": 118.1}, "sites": [["Sr", "2i", 0.1872, 0.3731, 0.1173], ["C", "2i", 0.0859, 0.8248, 0.1953], ["C", "2i", 0.1693, 0.8041, 0.3348], ["C", "2i", 0.1934, 0.9584, 0.4428], ["C", "2i", 0.2449, 0.925, 0.5726], ["C", "2i", 0.2754, 0.6069, 0.474], ["C", "2i", 0.2863, 0.7446, 0.5895], ["C", "2i", 0.35, 0.7045, 0.7279], ["O", "2i", 0.0493, 0.9884, 0.181], ["O", "2i", 0.0533, 0.6724, 0.1026], ["O", "2i", 0.298, 0.7976, 0.8282], ["O", "2i", 0.4577, 0.2565, 0.9651], ["O", "2i", 0.4516, 0.586, 0.735], ["N", "2i", 0.213, 0.6311, 0.3497], ["H", "2i", 0.1687, 0.1004, 0.4225], ["H", "2i", 0.2548, 0.0372, 0.6598], ["H", "2i", 0.3155, 0.4697, 0.4838], ["H", "2i", 0.377, 0.1166, 0.9048], ["H", "2i", 0.4472, 0.7714, 0.9645]], "relaxed_in": "r²SCAN+rVV10", "starting_structure": "a measured one from the Crystallography Open Database"}, "ground_state": {"method": "r²SCAN+rVV10", "program": "dft", "energy_above_hull_meV_per_atom": 161, "magnetic_order": "none"}, "notes_on_the_results": {"notes": ["The electrons are so heavy that they may hop rather than move in bands, which the calculation assumes.", "The bands have a gap of 3.38 eV, against a gap of 3.38 eV without spin–orbit coupling.", "Within 0.3 eV of their bottom, the conduction bands have minima at the zone-boundary point k = (0, 0.5, −0.5) (one valley) and at a point near k = (0.33, −0.22, 0.33) (2 valleys, 0.17 eV higher). Here k is in the reciprocal axes of the conventional cell. Valleys with a barrier of under 15 meV between them count as one. Where two bands cross, the interpolation can make the crossing look like a valley.", "The sums count the calculated bands' states within 1.2 eV of the band edges, with BoltzTraP2's limit on the Fermi function's argument (fd._FD_XMAX) set to 60. For the second set, our script finds the mean squared velocity at each energy in bins of 0.005 meV, on up to eight randomly shifted k-meshes.", "BoltzTraP2 interpolated the bands from 548 k-points that symmetry leaves distinct, and misses further points near the edges by about 1 meV. The crystal's lattice planes lie up to 9.9 Å apart, so each k-point near a band edge was put on a line of 16 across the zone, at right angles to those planes. As a check, the sums were repeated with lines of half as many, and with a Fourier series that is smoother from one line to the next, each time with other random shifts. That changes the given tables of Seebeck coefficients and conductivities by 1% or less, with a coefficient's size taken as at least 86 μV/K and at most 500.", "The highest power factor is sought among the dopings of 10¹⁷ to 10²¹ per cm³ that give the coefficient the carriers' own sign, and leave the Fermi level within 0.5 eV of the gap. At 900 K it is still rising at one of those limits."]}, "run_times": {"this_property": ["r²SCAN single point, 2 runs (38 atoms): 9 s (32 k-points) and 18 s (120 k-points) on 16 vCPUs (AMD EPYC).", "r²SCAN single point with band energies, 3 runs (38 atoms, 32 k-points): from 8 s (bands at 15 k-points) to 21 s (bands at 104 k-points) on 16 vCPUs (AMD EPYC), summing to 40 s.", "r²SCAN+SOC single point with band energies, 2 runs (38 atoms, 32 k-points): 34 s (bands at 47 k-points) and 49 s (bands at 62 k-points) on 16 vCPUs (AMD EPYC).", "r²SCAN+SOC single point with band energies, 2 runs (38 atoms, 32 k-points): 4.6 min (bands at 243 k-points) and 5.2 min (bands at 242 k-points) on 16 vCPUs (Intel Xeon).", "BoltzTraP2, band interpolation and Boltzmann transport, 3 runs (38 atoms, 20 bands): from 15 s (276 irreducible k-points) to 26 s (548 irreducible k-points) on 4 vCPUs (AMD EPYC), summing to 64 s.", "BoltzTraP2, band interpolation and search for valleys (38 atoms, 20 bands, 69 irreducible k-points): 2 s on 4 vCPUs (AMD EPYC).", "Together these used 3.3 vCPU-hours."]}}